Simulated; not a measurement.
{"material": "amorphous SiO₂/largely crystalline HfO₂ with an oxide layer of Nb, at 10.9×10¹⁴ cations/cm²", "family": "thinner and thicker dipole layers between amorphous silica and largely crystalline hafnia", "design": {"dopant": "Nb", "codopant": null, "share": 50, "cations": 12}, "added_cations_1e14_per_cm2": {"Nb": 10.88}, "method": "Learned potentials made this structure. NEP89 quenched the two films, and PET-MAD relaxed them, and then, with every mass set to 25 u, melted the middle of the stack at 5000 K, held it at 3200 K for 4.5 ps, cooled it to 1400 K in 9 ps and then to 100 K, and relaxed it. r²SCAN at 500 eV (PAW, Γ point, dipole correction) then relaxed it for up to 12 steps, towards 0.12 eV/Å. Atoms tagged 0 stayed where the potentials put them, and those tagged 2 moved as one body. The undoped stacks' and crystalline oxides' values were calculated beforehand in the DFT code, with the same PAW files. A threshold shift is the vacuum step of a blank, which is the same stack with a layer of HfO₂, less this stack's. The blank's layer has as many cations as this one. What HSE06 adds to the blank is taken from a blank with eight. No cell was tested for whether bonds still join the silica to the hafnia.", "check_against_measurements": "At this dose the method failed its check. With La, Al and Y, mean shifts from the blank were 0.37 V off, where predicting no shift gives 0.29, though the three came out in the measured order. From the stack with no layer, which wasn't the check's zero, they were 0.20 V off. The measured values were interpolated or scaled from other doses, and the other elements and quantities are unchecked at this one. No measured shift was compared for Nb.", "limits": "There is no silicon channel, gate metal or fixed charge, and the layer was put at the interface by hand. The potentials have no explicit long-range electrostatics. PET-MAD's energies favour large dipoles more than r²SCAN's do, so it probably exaggerates differences between layers. The slab's free faces can set its gap. The melt's height is fixed by an assumed volume for each oxide, which the added thickness mostly repeats.", "note": "This is one small glass. Its step scatters from glass to glass by 0.6 to 1.2 V, depending on the layer, so only the mean of many is a prediction. A state's shares are as the DFT code divides it among the atoms, and another division would give other shares.", "zero_of_the_shifts": "The blank only adds HfO₂ to HfO₂, which should shift nothing, yet its vacuum step lies 0.41 ± 0.05 V from that of the stack with no layer, for an unknown cause. So the zero of these shifts is unsure by about that much, and those from the blank were mostly more negative than the measured ones.", "threshold_shift_of_all_cells_V": {"mean": -0.447, "standard_error": 0.063, "cells": 127, "mean_from_the_stack_with_no_layer": -0.03}, "r2SCAN": {"vacuum_step_hafnia_less_silica_eV": -0.835, "slab_gap_eV": 2.655, "highest_filled_state_shares": {"O": 0.95, "Si": 0.0, "Hf": 0.05, "Nb": 0.0}, "lowest_empty_state_shares": {"O": 0.31, "Si": 0.0, "Hf": 0.01, "Nb": 0.67}, "threshold_shift_V": -0.821, "largest_force_left_eV_per_angstrom": 0.044, "dopants": {"Nb": {"effective_coordination_number": 4.55, "oxygen_bond_angstrom": 1.909, "share_of_its_oxygens_on_Si": 0.2, "share_of_its_oxygens_on_Hf": 0.39}}, "Si_O_Si_bridges": 44, "oxygens_on_one_Si": 8, "O_O_bonds": 0}, "structure_from_the_learned_potentials": {"cell_angstrom": [10.5, 10.5, 31.0], "elements": "O Si O O Si O O O O O O O Si Si O O Si Si O O Si O O O O O O Si Si O Si Si O Si Si Si O Si O O O Si Si O O O O O Si Si O O Si Si O O O O O O Si O O O O Si O O O O Si O O O O Hf O O Hf O O O O O O O Hf O O O O O O Hf O O O O Hf O O O Hf Hf O O Hf Hf O O O O O O O O Hf O Hf O Hf Hf O Hf O Hf O Hf O Hf Hf O Hf O O Hf O Hf Hf O O Hf O Hf O O O O O O O O Nb Nb O Nb O O O Nb O O O O Nb O O O Nb Nb Nb O O O O Nb Nb Nb O O Nb O O O O O", "tags": "111010100010011100000100100111111011000101011111000100100001010010110010122222112211112221212122112212111122211111121222122221212111212122211211111111111111111111111111111111111111111111", "positions_angstrom": [[10.208, 4.279, 9.646], [2.557, 9.816, 11.619], [10.282, 1.829, 10.421], [10.174, 3.996, 5.024], [7.368, 0.731, 13.086], [6.128, 1.006, 5.502], [5.688, 1.41, 10.036], [4.032, 7.667, 8.126], [0.287, 7.834, 7.34], [8.171, 8.088, 7.69], [5.859, 0.31, 12.675], [9.475, 1.37, 5.416], [5.433, 10.312, 6.397], [3.476, 3.877, 9.304], [0.345, 6.302, 11.121], [9.939, 8.436, 9.683], [9.619, 8.668, 8.09], [2.504, 10.096, 6.658], [2.319, 4.42, 5.403], [2.261, 8.677, 5.856], [0.765, 8.012, 5.796], [6.891, 7.035, 9.752], [1.303, 0.606, 6.285], [10.314, 9.224, 5.185], [3.76, 2.331, 14.848], [5.412, 8.695, 6.079], [7.575, 3.194, 5.326], [0.047, 4.708, 11.178], [5.167, 9.376, 12.94], [5.083, 3.778, 9.629], [6.523, 7.122, 11.31], [8.649, 1.78, 10.564], [7.806, 7.026, 14.873], [4.936, 7.294, 6.822], [5.867, 2.879, 10.737], [1.358, 2.189, 10.77], [6.409, 2.52, 7.629], [6.594, 1.3, 8.69], [6.242, 6.45, 7.269], [2.427, 2.616, 9.578], [8.523, 5.543, 8.248], [0.688, 7.761, 10.516], [10.264, 0.127, 6.069], [8.122, 1.116, 9.185], [2.029, 0.87, 11.483], [5.358, 6.018, 11.654], [4.062, 2.545, 20.289], [5.79, 8.476, 11.739], [9.132, 2.937, 5.733], [0.816, 5.0, 5.657], [6.099, 10.469, 7.88], [1.902, 7.504, 9.484], [6.217, 2.586, 6.004], [9.75, 4.507, 8.122], [8.392, 0.853, 11.857], [9.269, 3.171, 7.337], [0.504, 5.069, 7.255], [4.152, 6.164, 5.945], [0.719, 6.55, 5.092], [3.532, 9.286, 10.418], [3.755, 4.588, 6.176], [7.799, 6.79, 12.214], [2.544, 9.824, 8.25], [3.454, 4.271, 7.74], [5.711, 7.296, 18.36], [7.463, 6.754, 8.262], [7.526, 3.041, 10.774], [0.257, 8.11, 18.44], [3.888, 0.28, 6.256], [4.923, 3.544, 5.677], [3.058, 8.536, 9.065], [9.679, 10.195, 7.532], [0.867, 0.815, 18.929], [2.722, 2.477, 23.956], [10.496, 2.469, 24.15], [4.126, 7.718, 24.446], [2.754, 0.72, 25.906], [8.006, 0.721, 25.907], [0.0, 0.352, 20.779], [4.01, 4.262, 22.363], [10.49, 5.965, 24.155], [8.0, 4.22, 25.921], [3.194, 1.895, 17.6], [8.907, 4.191, 22.236], [6.878, 2.444, 20.187], [0.955, 9.025, 21.036], [9.373, 4.216, 24.446], [2.75, 4.217, 25.916], [0.316, 0.714, 25.965], [8.97, 9.606, 20.371], [2.714, 5.963, 23.958], [7.759, 7.488, 20.186], [7.964, 5.963, 23.96], [3.607, 4.098, 18.998], [7.973, 2.479, 23.96], [10.497, 9.464, 24.147], [3.729, 7.86, 22.21], [3.344, 10.28, 19.901], [1.464, 2.468, 25.538], [8.003, 7.716, 25.911], [9.134, 7.688, 22.272], [5.562, 7.723, 25.976], [4.59, 6.08, 21.688], [7.414, 9.096, 21.72], [3.548, 9.591, 12.9], [1.596, 0.934, 21.84], [4.126, 4.22, 24.445], [6.715, 2.471, 25.543], [5.243, 9.468, 24.154], [9.355, 0.838, 22.354], [10.481, 4.219, 18.297], [8.4, 6.714, 17.6], [9.716, 2.376, 20.259], [1.057, 3.923, 22.255], [4.061, 9.43, 17.472], [0.312, 7.717, 25.97], [9.916, 7.674, 20.211], [5.566, 0.72, 25.968], [9.378, 7.714, 24.443], [5.559, 4.22, 25.974], [5.364, 0.984, 20.578], [4.132, 0.722, 24.442], [2.751, 7.716, 25.913], [6.71, 5.969, 25.546], [5.247, 2.472, 24.153], [8.13, 2.303, 21.765], [5.24, 5.971, 24.159], [2.746, 9.589, 21.804], [2.721, 9.467, 23.957], [7.877, 6.059, 21.881], [7.01, 5.846, 18.953], [0.783, 2.315, 16.542], [1.463, 9.464, 25.538], [6.354, 7.455, 22.306], [7.973, 9.467, 23.958], [2.655, 2.691, 21.83], [0.309, 4.215, 25.972], [9.383, 0.716, 24.44], [6.713, 9.468, 25.54], [4.06, 0.725, 22.266], [9.048, 4.669, 15.318], [1.459, 5.964, 25.542], [0.854, 6.193, 20.667], [6.714, 2.611, 18.056], [6.849, 4.627, 13.828], [8.651, 1.756, 17.707], [2.59, 6.256, 12.902], [1.232, 8.839, 11.628], [5.9, 9.447, 20.246], [1.574, 9.986, 16.838], [6.981, 9.338, 16.97], [7.937, 4.279, 17.946], [0.537, 8.387, 16.616], [7.507, 8.766, 15.234], [9.352, 4.516, 12.262], [5.571, 3.179, 14.398], [2.988, 4.426, 17.088], [1.778, 3.479, 19.936], [1.58, 4.375, 14.763], [9.383, 5.293, 17.0], [5.055, 3.199, 12.12], [1.875, 7.92, 15.201], [6.025, 3.002, 16.151], [10.258, 6.57, 13.748], [10.305, 2.298, 18.187], [9.036, 5.562, 20.147], [6.821, 0.625, 21.958], [9.483, 8.923, 15.882], [2.434, 3.148, 15.899], [0.244, 4.481, 20.701], [3.898, 5.093, 12.222], [3.063, 4.939, 10.472], [0.452, 6.332, 16.4], [5.739, 8.831, 14.372], [8.052, 10.122, 14.043], [2.738, 0.219, 18.121], [8.388, 5.544, 13.576], [5.686, 9.147, 18.319], [7.068, 2.094, 13.868], [6.319, 5.289, 20.864], [1.373, 6.3, 14.434], [1.176, 3.579, 11.668], [5.739, 0.836, 18.503], [4.331, 4.667, 14.032], [3.697, 5.762, 19.995], [5.547, 4.244, 18.524]]}, "structure_after_r2SCAN": {"cell_angstrom": [10.5, 10.5, 31.0], "elements": "O Si O O Si O O O O O O O Si Si O O Si Si O O Si O O O O O O Si Si O Si Si O Si Si Si O Si O O O Si Si O O O O O Si Si O O Si Si O O O O O O Si O O O O Si O O O O Si O O O O Hf O O Hf O O O O O O O Hf O O O O O O Hf O O O O Hf O O O Hf Hf O O Hf Hf O O O O O O O O Hf O Hf O Hf Hf O Hf O Hf O Hf O Hf Hf O Hf O O Hf O Hf Hf O O Hf O Hf O O O O O O O O Nb Nb O Nb O O O Nb O O O O Nb O O O Nb Nb Nb O O O O Nb Nb Nb O O Nb O O O O O", "tags": "111010100010011100000100100111111011000101011111000100100001010010110010122222112211112221212122112212111122211111121222122221212111212122211211111111111111111111111111111111111111111111", "positions_angstrom": [[10.211, 4.299, 9.649], [2.631, 9.839, 11.609], [10.341, 1.834, 10.336], [10.174, 3.996, 5.024], [7.469, 0.871, 13.089], [6.128, 1.006, 5.502], [5.717, 1.466, 10.049], [4.032, 7.667, 8.126], [0.287, 7.834, 7.34], [8.171, 8.088, 7.69], [5.948, 0.455, 12.714], [9.475, 1.37, 5.416], [5.433, 10.312, 6.397], [3.53, 3.911, 9.312], [0.4, 6.319, 11.117], [9.963, 8.449, 9.686], [9.619, 8.668, 8.09], [2.504, 10.096, 6.658], [2.319, 4.42, 5.403], [2.261, 8.677, 5.856], [0.765, 8.012, 5.796], [6.911, 7.094, 9.742], [1.303, 0.606, 6.285], [10.314, 9.224, 5.185], [3.955, 2.495, 14.927], [5.412, 8.695, 6.079], [7.575, 3.194, 5.326], [0.085, 4.73, 11.174], [5.283, 9.501, 12.958], [5.144, 3.832, 9.594], [6.617, 7.238, 11.312], [8.706, 1.812, 10.505], [7.944, 7.211, 14.818], [4.936, 7.294, 6.822], [5.939, 2.954, 10.71], [1.402, 2.198, 10.737], [6.409, 2.52, 7.629], [6.594, 1.3, 8.69], [6.242, 6.45, 7.269], [2.494, 2.642, 9.577], [8.523, 5.543, 8.248], [0.721, 7.786, 10.52], [10.264, 0.127, 6.069], [8.128, 1.105, 9.169], [2.079, 0.884, 11.458], [5.432, 6.165, 11.668], [4.268, 2.865, 20.328], [5.947, 8.622, 11.757], [9.132, 2.937, 5.733], [0.816, 5.0, 5.657], [6.099, 10.469, 7.88], [1.921, 7.517, 9.48], [6.217, 2.586, 6.004], [9.75, 4.507, 8.122], [8.466, 0.939, 11.835], [9.269, 3.171, 7.337], [0.504, 5.069, 7.255], [4.152, 6.164, 5.945], [0.719, 6.55, 5.092], [3.588, 9.283, 10.406], [3.755, 4.588, 6.176], [7.924, 6.878, 12.16], [2.544, 9.824, 8.25], [3.454, 4.271, 7.74], [5.888, 7.592, 18.421], [7.463, 6.754, 8.262], [7.6, 3.091, 10.698], [0.368, 8.325, 18.438], [3.888, 0.28, 6.256], [4.923, 3.544, 5.677], [3.075, 8.544, 9.063], [9.679, 10.195, 7.532], [1.058, 1.124, 18.984], [2.9, 2.813, 23.998], [10.675, 2.805, 24.193], [4.305, 8.054, 24.488], [2.933, 1.056, 25.949], [8.184, 1.057, 25.95], [0.197, 0.678, 20.835], [4.189, 4.591, 22.4], [10.668, 6.301, 24.197], [8.178, 4.556, 25.964], [3.399, 2.144, 17.645], [9.105, 4.518, 22.272], [7.069, 2.754, 20.223], [1.161, 9.349, 21.047], [9.552, 4.552, 24.489], [2.929, 4.553, 25.959], [0.494, 1.05, 26.008], [9.17, 9.922, 20.434], [2.892, 6.299, 24.001], [7.961, 7.794, 20.215], [8.142, 6.299, 24.003], [3.815, 4.412, 19.04], [8.151, 2.815, 24.003], [10.675, 9.8, 24.19], [3.918, 8.188, 22.242], [3.54, 10.591, 19.941], [1.642, 2.804, 25.581], [8.181, 8.052, 25.954], [9.322, 8.014, 22.318], [5.74, 8.059, 26.018], [4.782, 6.41, 21.733], [7.607, 9.423, 21.763], [3.658, 9.666, 12.873], [1.789, 1.255, 21.884], [4.305, 4.556, 24.488], [6.893, 2.807, 25.585], [5.421, 9.804, 24.197], [9.548, 1.185, 22.395], [10.671, 4.516, 18.324], [8.497, 6.972, 17.547], [9.901, 2.686, 20.285], [1.239, 4.229, 22.294], [4.243, 9.708, 17.536], [0.49, 8.053, 26.013], [10.124, 7.994, 20.265], [5.744, 1.056, 26.011], [9.556, 8.05, 24.486], [5.738, 4.556, 26.017], [5.563, 1.297, 20.616], [4.31, 1.058, 24.485], [2.929, 8.052, 25.956], [6.888, 6.305, 25.589], [5.426, 2.808, 24.196], [8.319, 2.635, 21.806], [5.418, 6.307, 24.202], [2.935, 9.912, 21.857], [2.899, 9.803, 24.0], [8.077, 6.382, 21.927], [7.184, 6.143, 19.004], [1.004, 2.573, 16.609], [1.641, 9.8, 25.581], [6.547, 7.778, 22.333], [8.151, 9.803, 24.001], [2.855, 3.014, 21.872], [0.487, 4.551, 26.015], [9.562, 1.052, 24.483], [6.891, 9.804, 25.583], [4.256, 1.047, 22.3], [9.169, 4.879, 15.355], [1.637, 6.3, 25.585], [1.076, 6.522, 20.742], [6.92, 2.89, 18.102], [6.961, 4.801, 13.849], [8.849, 2.039, 17.735], [2.71, 6.386, 12.889], [1.304, 8.857, 11.629], [6.097, 9.754, 20.289], [1.733, 10.202, 16.909], [7.141, 9.579, 16.974], [8.151, 4.553, 18.057], [0.689, 8.617, 16.616], [7.639, 8.939, 15.253], [9.421, 4.574, 12.295], [5.735, 3.329, 14.429], [3.204, 4.683, 17.112], [1.985, 3.816, 19.971], [1.756, 4.591, 14.811], [9.517, 5.554, 17.015], [5.179, 3.325, 12.107], [1.99, 8.137, 15.167], [6.242, 3.232, 16.171], [10.392, 6.696, 13.728], [10.487, 2.601, 18.24], [9.253, 5.89, 20.186], [7.017, 0.95, 21.999], [9.636, 9.113, 15.861], [2.64, 3.384, 15.955], [0.451, 4.818, 20.738], [4.008, 5.196, 12.239], [3.146, 4.96, 10.502], [0.6, 6.564, 16.408], [5.86, 8.976, 14.397], [8.165, 10.277, 14.053], [2.902, 0.485, 18.17], [8.515, 5.694, 13.578], [5.876, 9.442, 18.365], [7.218, 2.25, 13.858], [6.519, 5.597, 20.922], [1.509, 6.492, 14.43], [1.194, 3.579, 11.638], [5.956, 1.122, 18.536], [4.447, 4.79, 14.038], [3.916, 6.081, 20.024], [5.75, 4.529, 18.544]]}, "run_times": ["melt and quench of 2 cells with the learned potential PET-MAD, 64 runs (186 atoms): 3,165 to 6,610 s each on 4 vCPUs (AMD EPYC, Intel Xeon).", "r²SCAN relaxation, 128 runs (186 atoms): 113 to 1,153 s each on 16 vCPUs (AMD EPYC, Intel Xeon).", "HSE06 single point, 4 runs (186 atoms): 591 to 1,228 s each on 16 vCPUs (AMD EPYC, Intel Xeon)."]}